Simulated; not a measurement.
{"formula": "Zr4AuC2As", "space_group": "P-6m2", "property": "electric field gradients and quadrupole couplings", "method": {"name": "r²SCAN", "program": "dft", "known_error": "These runs use's own PAW data, which differ from the ground state's."}, "notes": ["The gradients are for atoms at rest. Vzz is the tensor's principal value of largest size. A coupling is the size of eQVzz/h, for the isotope's tabulated quadrupole moment Q (Stone, IAEA, INDC(NDS)-0833, 2021). A site's number counts its element's sites in the structure's order.", "Spin–orbit coupling is left out, which can move the gradients at and beside Au. In our tests it moved some heavy elements' by next to nothing, and Bi's in Bi₂Se₃ by over half.", "At Zr1, Zr2, C and As, a coarser mesh of k-points may change the gradient by up to a quarter, or by 0.04 × 10²¹ V/m² where it is small."], "caution": "Some of these results are doubtful; see the notes after them.", "structure": {"cell": {"a": 3.426, "c": 13.183}, "sites": [["Zr", "2g", 0, 0, 0.3563], ["Zr", "2h", "1/3", "2/3", 0.1632], ["Au", "1a", 0, 0, 0], ["C", "2i", "2/3", "1/3", 0.2601], ["As", "1d", "1/3", "2/3", 0.5]], "relaxed_in": "r²SCAN", "starting_structure": "a calculated one from the Open Quantum Materials Database"}, "values": {"sites": {"Zr1": {"Vzz_1e21_V_per_m2": -0.64, "asymmetry": 0.0, "isotope": "91Zr", "quadrupole_coupling_size_MHz": 2.71, "highest_NQR_line_MHz": 0.813}, "Zr2": {"Vzz_1e21_V_per_m2": 1.37, "asymmetry": 0.0, "isotope": "91Zr", "quadrupole_coupling_size_MHz": 5.82, "highest_NQR_line_MHz": 1.74}, "Au": {"Vzz_1e21_V_per_m2": -23.0, "asymmetry": 0.0, "Vzz_axis": "along c", "isotope": "197Au", "quadrupole_coupling_size_MHz": 304, "highest_NQR_line_MHz": 152}, "C": {"Vzz_1e21_V_per_m2": 0.01}, "As": {"Vzz_1e21_V_per_m2": -4.13, "asymmetry": 0.0, "isotope": "75As", "quadrupole_coupling_size_MHz": 31.0, "highest_NQR_line_MHz": 15.5}}}, "ground_state": {"method": "r²SCAN", "program": "dft", "energy_above_hull_meV_per_atom": 69, "magnetic_order": "none"}, "notes_on_the_results": {"notes": ["By Löwdin's projections in the DFT code, Au's d orbitals hold 9.59 electrons, and dxy + dx²−y² − (dxz + dyz)/2 − dz² is +0.06, with z along the axis of Vzz. These counts move charge from anions to cations, so they compare only between sites with like neighbours, and to about 0.03 electron. A positive imbalance makes Vzz more positive, but uneven p orbitals, which aren't counted, often outweigh it.", "The gradient at Au is less sure than the known error says. Those of linear gold(I) were 11 to 38% too small, and those of square-planar gold(III) up to 1.9 mm/s off, most of all where the measured one is near zero.", "At C the asymmetry comes out as 0.00. Only Vzz is given as a value, and it shows only that the gradient is near zero, since in a metal so small a one may be mostly the k-mesh's noise."]}, "run_times": {"this_property": ["r²SCAN single point with electric field gradients (8 atoms, 4,032 k-points): 38 s on 4 vCPUs (Intel Xeon).", "r²SCAN single point with electric field gradients on a coarser k-mesh as a check (8 atoms, 1,805 k-points): 78 s on 4 vCPUs (Intel Xeon).", "r²SCAN single point (8 atoms, 900 k-points): 30 s on 4 vCPUs (AMD EPYC).", "Together these used 9.7 vCPU-minutes."]}}